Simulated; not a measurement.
{"formula": "Bi2W2O9", "space_group": "Pbcn", "property": "point defect", "of": {"defect": "W vacancy"}, "method": {"name": "HSE06 supercell at one k-point, with the atoms held where r²SCAN left them after a search in PBEsol, and corrected for its size", "program": "VASP 6.6.1, with our DFT code for the band gap and the permittivities, and pydefect 0.10.1 for the correction", "known_error": "This sort of defect wasn't checked systematically, but donors' levels deeper than 0.1 eV were 0.3 eV from measured ones on average, and anion vacancies' 0.5 eV."}, "notes": ["Charges from +4 to −6 were calculated, in a supercell of 208 atoms whose images lie 10.9 Å apart. There, at one mean-value k-point, away from Γ, VASP relaxed 105 defect structures with PBEsol, and then, with r²SCAN, the best at each charge that the defect held. A relaxation stops, often at its first step in the second functional, once it is predicted to gain under 4 meV more in the first or 8 meV in the second, and that gain is counted. One that runs out of steps may have up to 50 meV left. The size correction (after Kumagai and Oba) uses a static permittivity of 31 to 56 by axis.", "Only the nearest neighbours are listed, so longer bonds may be left out.", "In such a compound of Bi and W, HSE06's gap may be too wide as well as too narrow, and the levels' depths err with it."], "caution": "Some of these results are doubtful; see the notes after them.", "values": {"host_band_gap_eV": 3.57, "stable_charges": null, "transition_levels": [{"charges": "+3/+1", "above_valence_band_eV": null, "below_conduction_band_eV": null}, {"charges": "+1/-1", "above_valence_band_eV": null, "below_conduction_band_eV": null}, {"charges": "-1/-3", "above_valence_band_eV": null, "below_conduction_band_eV": null}, {"charges": "-3/-6", "above_valence_band_eV": null, "below_conduction_band_eV": null}]}, "structure": {"cell": {"a": 23.837, "b": 5.437, "c": 5.458}, "sites": [["Bi", "8d", 0.1963, 0.2282, 0.134], ["W", "8d", 0.0764, 0.2543, 0.6666], ["O", "4c", 0, 0.6911, 0.25], ["O", "8d", 0.0655, 0.0423, 0.4256], ["O", "8d", 0.0879, 0.4695, 0.9937], ["O", "8d", 0.1514, 0.1809, 0.7269], ["O", "8d", 0.2498, 0.0121, 0.414]], "relaxed_in": "r²SCAN", "starting_structure": "a measured one from the Crystallography Open Database"}, "ground_state": {"method": "r²SCAN", "program": "our DFT code", "energy_above_hull_meV_per_atom": 0, "magnetic_order": "none"}, "notes_on_the_results": {"notes": ["VASP then ran HSE06 on eleven of the defect's structures and on the perfect cell, with the atoms held. Those are the states that were stable in r²SCAN or might become so, and the hybrid hasn't tested any other charge. The valence-band top is the perfect cell's highest level, moved by r²SCAN's step from its k-point to the true top, and the gap of 3.6 eV is HSE06's by our DFT code. These values leave out spin–orbit coupling, which narrows the ground state's gap by 0.09 eV.", "The study in r²SCAN has these doubts. At a charge of +3, but for the move of the valence-band top to HSE06's, holes are bound hardly more deeply than in the perfect crystal, if at all, and may lie on the host. So that charge isn't counted. The closed shell at a charge of +2 came out unstable beside a stable open one, from whose structure it wasn't started. So a lower form or spin of it may have been missed, and its energy and levels aren't settled. The closed shell at a charge of 0 came out unstable beside a stable open one, from whose structure it wasn't started. So a lower form or spin of it may have been missed, and its energy and levels aren't settled. The closed shell at a charge of −2 came out unstable beside a stable open one, from whose structure it wasn't started. So a lower form or spin of it may have been missed, and its energy and levels aren't settled. The closed shell at a charge of −4 came out unstable beside a stable open one, from whose structure it wasn't started. So a lower form or spin of it may have been missed, and its energy and levels aren't settled. That charge may be the lowest in mid-gap, so the energy there isn't settled. Whether a charge more positive than +2 is stable isn't known, since that turns on an energy that this method can't give. The hybrid ran only on its structures, so a level beside a charge of +3, +2, 0, −2 and −4 isn't settled here either.", "As the Fermi level rises through the gap, the defect's charge seems to go from +3 to +1, then −1, then −3, then −6. (+3/+1) isn't settled, and came out 0.99 eV above the valence-band top and 2.58 eV below the conduction-band bottom. It takes more than one electron at once (negative U), and there the charge +2 lies 0.43 eV higher. (+1/−1) isn't settled, and came out 1.18 eV above the valence-band top and 2.39 eV below the conduction-band bottom. It takes more than one electron at once (negative U), and there the charge 0 lies 0.84 eV higher. (−1/−3) isn't settled, and came out 1.93 eV above the valence-band top and 1.64 eV below the conduction-band bottom. It takes more than one electron at once (negative U), and there the charge −2 lies 0.26 eV higher. (−3/−6) isn't settled, and came out 2.26 eV above the valence-band top and 1.31 eV below the conduction-band bottom. It takes more than one electron at once (negative U), and there the charge −4 lies 0.18 eV higher and −5 lies 0.44 eV higher.", "Counting from the valence-band top, the study from r²SCAN's energies, in the same gap, has (+4/+3) at 0.54 eV; (+3/+1) at 0.96 eV; (+1/−1) at 1.07 eV; (−1/−3) at 1.84 eV; (−3/−6) at 2.16 eV. Not all of that study's levels are settled.", "At a charge of −6, its 5 nearest O (at first 1.77 to 2.15 Å away) move by 0.2 to 0.4 Å outwards. At a charge of −3, with one unpaired electron and 91% of the atoms' spin on two O, one O atom nearby moves 1.2 Å, and then has 1 O at 1.34 Å. At a charge of −1, with one unpaired electron and 94% of the atoms' spin on three O, one O atom nearby moves 1.8 Å, into the empty site, and then has 2 O at 1.36 Å. At a charge of +1, with one unpaired electron and 95% of the atoms' spin on three O, one O atom nearby moves 1.9 Å, into the empty site, and then has 2 O at 1.35 Å, and 5 atoms have between them formed 3 O–O bonds of 1.35 to 1.42 Å. At a charge of +3, with one unpaired electron and 92% of the atoms' spin on two O, one O atom nearby moves 2.8 Å, into the empty site, and then has 1 O at 1.32 Å, while one other O atom moves 1.7 Å away from the site, and 6 atoms have between them formed 3 O–O bonds of 1.28 to 1.47 Å.", "At a charge of −3, HSE06 leaves a force of 1.4 eV/Å, net of any in the perfect cell, on an atom, so that state might gain up to some tenths of an eV by relaxing.", "At a charge of −2 and −4 at least one starting structure didn't settle, or rearranged the whole cell, and is left out. At a charge of −4 or above, the vacancy's holes can bond the anions around it in many ways. So further starting structures brought those anions together, or moved one towards the empty site. The most promising new structures, if any, were also relaxed in r²SCAN, and count where it finds them clearly lower. A still lower one isn't ruled out. At a charge of −6 the correction for the cell's size is 1.5 eV. It takes the charge as a point, and hasn't been tested here at so high a charge, so what rests on that state is less sure than usual.", "The remaining notes are on the crystal's structure and ground state.", "Without spin–orbit coupling, a wide gap in r²SCAN of an oxide of Bi is typically within about 10% of the measured edge of absorption."]}, "run_times": {"this_property": ["Our DFT code, r²SCAN single point (52 atoms, 18 k-points): 34 s on 4 vCPUs (AMD EPYC).", "Our DFT code, HSE06 single point with band energies (52 atoms, 18 k-points, bands at 4 k-points): 5.3 min on 32 vCPUs (AMD EPYC).", "Our DFT code, r²SCAN single point with band energies (52 atoms, 30 k-points, bands at 4 k-points): 18 s on 16 vCPUs (AMD EPYC).", "Our DFT code, r²SCAN DFPT Γ-point phonons, permittivity and Born charges with their ground state (52 atoms, 24 k-points, further k-points of its own for the field's response): 6.8 min on 16 vCPUs (AMD EPYC).", "pydefect, finite-size charge corrections, 116 runs: 3 to 6 s each on 4 vCPUs, summing to 7.5 min.", "Its runs, timed or not, include those on the perfect crystal, and the semilocal search for the defect's structures."]}}